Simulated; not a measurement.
{"formula": "Sr2TiNbO6", "space_group": "C2/m", "property": "electric field gradients and quadrupole couplings", "method": {"name": "r²SCAN+U (U = 1.4 eV on Ti)", "program": "dft", "known_error": "In our tests on 74 crystals, none a known magnet or with a U, 83 quadrupole couplings lay typically 10% from the measured ones, but small ones can be far off, and in four salts with nearly degenerate d orbitals Fe's Mössbauer splittings were mostly 1.6 to 3 times too large."}, "notes": ["The gradients are for atoms at rest. Vzz is the tensor's principal value of largest size. A coupling is the size of eQVzz/h, for the isotope's tabulated quadrupole moment Q (Stone, IAEA, INDC(NDS)-0833, 2021). A site's number counts its element's sites in the structure's order.", "The remaining notes are on the crystal's structure and ground state.", "r²SCAN+U can choose the wrong magnetic order, or give one to a crystal that really has none."], "caution": "Some of these results are doubtful; see the notes after them.", "structure": {"cell": {"a": 9.722, "b": 5.615, "c": 5.631, "beta": 125.38}, "sites": [["Sr", "4i", 0.2501, 0, 0.7513], ["Ti", "2a", 0, 0, 0], ["Nb", "2d", 0, 0.5, 0.5], ["O", "4i", 0.2485, 0, 0.2842], ["O", "8j", 0.0182, 0.2485, 0.7698]], "relaxed_in": "r²SCAN+U (U = 1.4 eV on Ti)", "starting_structure": "a calculated one from the Alexandria database"}, "values": {"sites": {"Sr": {"Vzz_1e21_V_per_m2": -1.18, "asymmetry": 0.44, "isotope": "87Sr", "quadrupole_coupling_size_MHz": 8.71, "highest_NQR_line_MHz": 1.43}, "Ti": {"Vzz_1e21_V_per_m2": -0.1, "asymmetry": 0.56, "isotope": "49Ti", "quadrupole_coupling_size_MHz": 0.589, "highest_NQR_line_MHz": 0.122}, "Nb": {"Vzz_1e21_V_per_m2": 0.33, "asymmetry": 0.59, "Vzz_axis": "along b", "isotope": "93Nb", "quadrupole_coupling_size_MHz": 2.57, "highest_NQR_line_MHz": 0.416}, "O1": {"Vzz_1e21_V_per_m2": -0.51, "asymmetry": 0.78, "isotope": "17O", "quadrupole_coupling_size_MHz": 0.316, "highest_NQR_line_MHz": 0.087}, "O2": {"Vzz_1e21_V_per_m2": 0.43, "asymmetry": 0.17, "isotope": "17O", "quadrupole_coupling_size_MHz": 0.269, "highest_NQR_line_MHz": 0.08}}}, "ground_state": {"method": "r²SCAN+U", "program": "dft", "energy_above_hull_meV_per_atom": 0, "magnetic_order": "ferromagnetic", "kind_of_order_is_decided_in_this_method": false}, "notes_on_the_results": {"notes": ["The run for the nuclei lost most of the crystal's weak moments, so its values aren't those of the magnetic state.", "By Löwdin's projections, Nb's d orbitals hold 3.24 electrons, and dxy + dx²−y² − (dxz + dyz)/2 − dz² is −0.01, with z along the axis of Vzz. These counts move charge from anions to cations, so they compare only between sites with like neighbours, and to about 0.03 electron. A positive imbalance makes Vzz more positive, but uneven p orbitals, which aren't counted, often outweigh it.", "At Sr, Ti, O1 and O2, a coarser mesh of k-points may change the gradient by up to a quarter, or by 0.04 × 10²¹ V/m² where it is small.", "The remaining notes are on the crystal's structure and ground state.", "The magnetic order is undecided, since the lowest states are too close to rank with confidence.", "The electrons with a U may settle in several states, and this is the lowest that a search found in this cell.", "The crystal comes out as a metal with its U, which suits insulators: a U favours moments, and an order of charges or orbitals that would open a gap can be missed."]}, "run_times": {"this_property": ["r²SCAN+U single point with electric field gradients, 2 runs (10 atoms, spin-polarised): 1.7 min (1,584 k-points) and 3.7 min (15×15×15 k-mesh) on 16 vCPUs (AMD EPYC).", "r²SCAN+U single point (10 atoms, 9×9×9 k-mesh, spin-polarised): 47 s on 16 vCPUs (AMD EPYC).", "Together these used 99 vCPU-minutes."]}}